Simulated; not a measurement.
{"material": "amorphous Sb₁₉Ge₁₂Se₆₉", "family": "infrared chalcogenide glasses", "design": {"base": "Se", "second": "Sb", "second_percent": 19, "third": "Ge", "third_percent": 12, "fourth": null, "fourth_percent": 0}, "nominal_atomic_percent": {"Ge": 12.0, "Sb": 19.0, "Se": 69.0}, "method": "One cell of this glass, which learned potentials quenched from the melt and DFT then relaxed. One cell's values scatter about the glass's. The melts were cooled under a load, which was chosen to bring six trial glasses near their measured densities. So fast a quench leaves more disorder than a real glass has, and the composition may really crystallise or unmix. VASP then calculated the cells in r²SCAN+rVV10 at one k-point, without spin. A learned potential proposes how the ions follow a strain or a field, and directions in which it slides are pinned. That can leave one cell's modulus a fifth too high. The moduli are Voigt's averages, an upper bound. Neighbours are counted within 0.4 Å of the sum of their covalent radii but not across four-membered rings, and their means are over the atoms. The mean bond length averages each kind of bond's median. The formation energy is from the elements' crystals and molecules, with no correction. The electrons' responses are plain r²SCAN's. The spectrum is of independent electrons on a finer mesh, with the empty bands raised by HSE06's shift. Tauc's line is fitted where α is 100,000 to 400,000 per cm. The index is at 1550 nm, from that spectrum alone. The index leaves out the defects' absorption, below the Tauc gap or under 0.25 eV in r²SCAN. A nearly gapless cell's index can be a fifth from the others'.", "check_against_measurements": {"summary": "Against measurements on chalcogenide films and glasses, this method's mean error, and its root-mean-square error in a change, were: density 3% low and 4% (32 cases, and 1 with no value); Young's modulus 14% low and 20% (32 cases); index 7% high and 11% (18 cases); dielectric constant κ 4% high and 24% (8 cases, and 2 with no value); Tauc gap 22% low and 29% (27 cases). Over amorphous materials of all sorts, they were 1% high and 2% for 50 bond lengths, and 1% high and 13% for 53 coordination numbers. Between like materials the Tauc gap did no better than predicting no change. There were too few cases to judge dielectric constant κ. No formation energy or thermal conductivity was compared.", "properties": {"density": {"bar": "met", "least_change_taken_as_resolved": "10%"}, "Young's modulus": {"bar": "missed, with an error in a change of 20%, against a bar of 13% and 44% for predicting no change", "least_change_taken_as_resolved": "22%"}, "refractive index": {"bar": "missed, with an error in a change of 11%, against a bar of 3.5% and 22% for predicting no change", "least_change_taken_as_resolved": "13%"}, "mean bond length": {"bar": "missed, with an error in a change of 2.7% among films, against a bar of 2% and 22% for predicting no change", "least_change_taken_as_resolved": "4%"}, "mean coordination number": {"bar": "missed, with an error in a change of 13% (15% among films), against a bar of 10% and 69% for predicting no change", "least_change_taken_as_resolved": "17%"}}, "failed": {"Tauc gap, between like materials": "an error in a change of 29%, against a bar of 9% and 24% for predicting no change"}}, "atoms_in_the_cell": {"Ge": 12, "Sb": 18, "Se": 67}, "density_g_per_cm3": 4.743, "youngs_modulus_gpa": 18.348, "mean_coordination": 2.433, "mean_bond_length_angstrom": 2.492, "formation_energy_ev_per_atom": -0.155, "bulk_modulus_gpa": 14.573, "shear_modulus_gpa": 7.111, "failures": [], "structure_from_the_learned_potential": {"cubic_cell_side_angstrom": 14.193, "positions_angstrom": {"Ge": [[2.558, 9.82, 4.253], [1.098, 4.481, 2.063], [7.013, 6.245, 7.377], [0.845, 12.428, 2.492], [1.249, 2.406, 9.791], [6.442, 0.177, 5.198], [8.013, 5.059, 0.223], [1.289, 10.81, 10.094], [10.933, 7.108, 13.544], [5.968, 10.778, 4.422], [5.399, 3.566, 5.924], [10.65, 6.201, 6.346]], "Sb": [[8.011, 0.109, 8.222], [3.296, 12.894, 0.173], [8.809, 10.924, 10.298], [3.985, 8.531, 10.741], [11.898, 2.851, 8.944], [7.856, 0.463, 12.779], [13.715, 2.763, 4.411], [2.769, 1.51, 7.041], [13.46, 8.085, 9.255], [4.543, 2.5, 13.477], [11.806, 12.727, 0.888], [12.027, 8.67, 4.28], [9.704, 11.471, 4.702], [7.162, 8.114, 12.712], [1.705, 6.974, 14.172], [7.865, 2.394, 2.269], [4.441, 6.825, 4.844], [12.493, 11.615, 11.856]], "Se": [[1.416, 2.253, 2.683], [6.0, 1.888, 11.444], [2.941, 13.457, 2.715], [3.387, 9.706, 2.002], [11.334, 11.225, 9.612], [9.893, 7.142, 4.341], [2.867, 3.88, 10.73], [9.193, 6.858, 8.13], [4.012, 11.004, 5.723], [2.022, 7.752, 5.194], [3.637, 11.064, 10.141], [5.854, 2.779, 8.14], [11.166, 0.36, 8.539], [8.595, 0.904, 5.683], [0.47, 9.196, 11.595], [9.382, 10.63, 13.192], [11.344, 10.199, 6.242], [6.572, 8.532, 10.189], [8.48, 11.832, 7.751], [13.023, 13.622, 3.018], [12.549, 8.736, 0.083], [2.472, 0.896, 13.267], [11.928, 0.041, 6.337], [0.412, 10.06, 7.988], [6.909, 5.508, 12.41], [11.651, 2.116, 2.852], [8.138, 12.259, 0.224], [7.169, 5.039, 5.335], [10.652, 3.808, 5.836], [1.502, 6.754, 8.873], [0.356, 4.697, 14.019], [9.332, 3.086, 0.198], [6.473, 4.547, 1.953], [6.025, 0.79, 0.675], [12.873, 6.763, 6.756], [13.437, 2.363, 11.003], [13.828, 5.265, 3.748], [0.689, 3.074, 7.599], [3.07, 5.796, 1.857], [0.921, 11.684, 0.251], [10.108, 8.239, 11.671], [5.941, 4.951, 9.068], [2.657, 0.534, 9.433], [5.467, 8.001, 7.001], [14.119, 8.016, 1.652], [10.677, 10.234, 2.605], [10.375, 5.295, 10.719], [10.285, 3.954, 3.465], [5.602, 9.221, 2.658], [0.455, 10.841, 4.208], [3.361, 4.723, 5.923], [9.251, 6.908, 1.04], [0.316, 12.853, 10.776], [7.188, 12.969, 10.859], [9.773, 3.03, 10.403], [5.155, 1.942, 4.204], [12.392, 0.696, 13.74], [1.413, 13.893, 5.699], [13.92, 13.175, 7.102], [7.855, 9.647, 5.209], [5.454, 13.807, 7.253], [11.131, 13.939, 11.991], [9.476, 13.595, 1.729], [11.824, 5.103, 12.632], [4.521, 8.696, 13.261], [1.475, 5.722, 11.008], [6.451, 12.842, 3.379]]}}, "structure_relaxed_by_dft": {"cubic_cell_side_angstrom": 14.301, "positions_angstrom": {"Ge": [[2.588, 9.863, 4.26], [1.074, 4.443, 2.192], [7.117, 6.385, 7.416], [0.877, 12.564, 2.473], [1.265, 2.403, 9.83], [6.479, 0.17, 5.236], [8.108, 5.158, 0.1], [1.23, 10.754, 10.117], [11.138, 7.185, 13.582], [6.05, 10.885, 4.297], [5.553, 3.69, 5.88], [10.71, 6.182, 6.446]], "Sb": [[7.776, 14.144, 8.381], [3.275, 12.94, 0.081], [8.494, 11.158, 10.715], [3.878, 8.772, 10.869], [12.007, 2.88, 9.052], [7.653, 0.571, 12.783], [13.618, 2.87, 4.567], [2.762, 1.654, 7.001], [13.737, 7.588, 9.292], [4.444, 2.478, 13.547], [11.938, 12.875, 0.907], [12.269, 8.823, 4.498], [9.862, 11.548, 4.589], [7.242, 8.275, 12.873], [1.792, 6.936, 0.216], [7.98, 2.453, 2.161], [4.486, 7.034, 5.027], [12.424, 11.697, 11.893]], "Se": [[1.318, 2.262, 2.996], [5.965, 2.061, 11.465], [3.013, 13.531, 2.627], [3.388, 9.68, 2.006], [10.907, 11.573, 9.803], [10.182, 7.214, 4.408], [3.018, 3.756, 10.763], [9.299, 6.96, 8.207], [4.127, 11.039, 5.662], [2.024, 7.876, 5.377], [3.542, 11.127, 9.744], [6.069, 2.881, 8.064], [11.228, 0.431, 8.503], [8.639, 0.643, 6.0], [1.333, 9.09, 11.807], [9.355, 10.701, 13.353], [11.361, 10.381, 6.362], [7.012, 8.953, 10.338], [8.038, 11.595, 8.123], [13.149, 13.721, 3.061], [12.867, 8.732, 14.194], [2.428, 0.849, 13.28], [12.083, 14.278, 6.37], [14.228, 9.917, 8.28], [6.869, 5.694, 12.472], [11.607, 2.045, 3.002], [8.19, 11.985, 0.636], [7.233, 5.287, 5.29], [10.498, 3.798, 5.982], [1.876, 6.749, 8.887], [0.56, 4.634, 14.183], [9.354, 3.124, 0.019], [6.567, 4.588, 1.843], [6.002, 0.733, 0.572], [13.016, 6.611, 6.893], [13.603, 2.342, 11.094], [13.672, 5.293, 3.596], [0.734, 3.218, 7.681], [3.064, 5.759, 2.157], [0.875, 11.803, 0.229], [10.382, 8.381, 11.733], [5.892, 5.034, 8.965], [2.607, 0.509, 9.32], [5.583, 8.169, 7.193], [14.214, 8.052, 1.697], [10.985, 10.213, 2.643], [10.474, 5.344, 10.864], [10.261, 3.916, 3.569], [5.67, 9.344, 2.523], [0.529, 10.982, 4.203], [3.483, 4.798, 5.894], [9.449, 6.921, 0.993], [0.202, 12.779, 10.752], [6.642, 12.935, 11.322], [9.877, 3.069, 10.484], [5.359, 2.018, 4.191], [12.479, 0.753, 13.903], [1.382, 14.204, 5.592], [14.12, 13.293, 7.045], [7.955, 9.8, 5.129], [5.351, 13.866, 7.214], [11.27, 14.041, 12.147], [9.558, 13.77, 1.521], [12.04, 5.173, 12.685], [4.771, 9.192, 13.264], [1.892, 5.786, 11.078], [6.507, 13.018, 3.357]]}}, "run_times": ["melt and quench on a learned NEP in LAMMPS, and an anneal on PET-MAD-S 1.6, 6 runs (97 to 103 atoms): 630 to 675 s each on 4 vCPUs (Intel Xeon).", "r²SCAN+rVV10 relaxation in VASP, 6 runs (97 to 103 atoms): 662 to 2,273 s each on 16 vCPUs (AMD EPYC, Intel Xeon).", "r²SCAN response to a field in VASP, 2 runs (97 to 103 atoms): 1,353 to 1,608 s each on 16 vCPUs (Intel Xeon).", "r²SCAN+rVV10 force constants in VASP, 2 runs (97 to 103 atoms): 387 to 707 s each on 16 vCPUs (AMD EPYC, Intel Xeon).", "r²SCAN+rVV10 elastic constants in VASP, 6 runs (97 to 103 atoms): 523 to 1,063 s each on 16 vCPUs (Intel Xeon).", "HSE06 levels in VASP, 4 runs (97 to 103 atoms): 164 to 214 s each on 16 vCPUs (AMD EPYC, Intel Xeon).", "r²SCAN optical spectrum in VASP, 4 runs (97 to 103 atoms): 398 to 543 s each on 16 vCPUs (Intel Xeon).", "r²SCAN response to a field in VASP, with no result, 2 runs: 101 to 107 s each on 16 vCPUs (AMD EPYC)."]}